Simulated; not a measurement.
{"formula": "Zr3Co7Ni2", "space_group": "R-3m", "property": "plasma frequency and Fermi velocity", "method": {"name": "r²SCAN", "program": "The DFT code and BoltzTraP2 26.3.1", "known_error": "In our tests on 28 metals, its plasma frequencies missed the measured ones by 13% in the median and were mostly too high, most of all in the magnets Fe and FeSn, at 1.7 and 2.6 times the measured."}, "notes": ["BoltzTraP2 interpolated the bands from 396 irreducible k-points. The sums over the Fermi surface are at 300 K, without spin–orbit coupling. The plasma frequency is Drude's, unscreened. All electrons are taken to have one mean free path λ, which isn't calculated. Correlations that make electrons heavier are left out.", "These are the figures of the magnetic order that is given, and can change much with that order.", "The remaining notes are on the crystal's structure and ground state.", "r²SCAN puts the magnetic metals Cr, Fe and Co too low in energy beside many of their compounds, so one that has been made can seem unstable, most of all where that element is among its competing phases.", "r²SCAN can give a metal moments that are too large, or that the real one lacks, and can choose the wrong order."], "values": {"plasma_frequency_eV": 2.91, "rms_fermi_velocity_1e5_m_per_s": 2.88, "resistivity_times_mean_free_path_1e-16_ohm_m2": 18.2, "lowest_plasma_frequency_eV": 2.82, "highest_plasma_frequency_eV": 2.96, "resistivity_times_mean_free_path_along_best_axis_1e-16_ohm_m2": 16.6, "resistivity_times_mean_free_path_along_worst_axis_1e-16_ohm_m2": 22.7, "spin_polarisation_of_current_percent": 33}, "structure": {"cell": {"a": 4.735, "c": 24.714}, "sites": [["Zr", "3a", 0, 0, 0], ["Zr", "6c", 0, 0, 0.1369], ["Co", "3b", 0, 0, 0.5], ["Co", "18h", 0.1667, 0.8333, 0.2518], ["Ni", "6c", 0, 0, 0.3332]], "relaxed_in": "r²SCAN", "starting_structure": "a calculated one from the Alexandria database"}, "ground_state": {"method": "r²SCAN", "program": "dft", "energy_above_hull_meV_per_atom": 37, "magnetic_order": "ferromagnetic"}, "notes_on_the_results": {"notes": ["The plasma frequency is 2.96 eV in the ab plane and 2.82 along c, with a root mean square of 2.91.", "The resistivity times λ is 16.6 × 10⁻¹⁶ Ω m² in the ab plane and 22.7 along c, with a harmonic mean of 18.2.", "The mean plasma frequency is 2.37 eV for the majority spin and 1.69 eV for the minority spin, which add in squares. In these sums the two spins have 0.24 and 0.28 states per eV and atom, with root-mean-square velocities of 3.46 and 2.27 × 10⁵ m/s. With one relaxation time, the current's spin polarisation is 33%, in favour of the majority spin."]}, "run_times": {"this_property": ["r²SCAN single point with band energies, 6 runs (12 atoms, 578 k-points, spin-polarised): from 19 s (bands at 58 k-points) to 61 s (bands at 320 k-points) on 16 vCPUs (AMD EPYC), summing to 3.8 min.", "BoltzTraP2, band interpolation and Boltzmann transport, 3 runs (12 atoms, 18 bands): from 6 s (58 irreducible k-points) to 10 s (396 irreducible k-points) on 4 vCPUs (AMD EPYC), summing to 22 s.", "Together these used 62 vCPU-minutes."]}}